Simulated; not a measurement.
{"formula": "KMgBO3", "space_group": "P2_13", "property": "phonon spectrum", "method": {"name": "harmonic phonons by finite displacements in r²SCAN", "program": "The DFT code for the forces and phonopy 4.13 for the interpolation, with our own scripts for the force constants and sums", "known_error": "In our tests of r²SCAN on insulators without moments, the highest optical frequency at Γ, without any longitudinal shift, was typically 1.3% from the measured one (91 crystals) and the entropy at 298 K 1.2% (62), with nine in ten within about 6 and 4%, but one soft polar mode was 30% too low."}, "notes": ["The force constants are from frozen waves at 4 distinct wavevectors, on a superlattice that is at least 13 Å across.", "The LO–TO splitting is from Born charges and ε∞ found by perturbation theory with r²SCAN.", "The optical frequencies at Γ are without the shift of the longitudinal modes.", "The sums over the modes are given whether or not the crystal survives to each temperature, and leave out anharmonicity and thermal expansion.", "An instability between the calculated wavevectors could be missed, as could a weak one to a uniform strain.", "The Debye temperature is that of a Debye spectrum with the same mean frequency, and can lie far from the usual one, which rests on the sound waves.", "The dispersion's lines are in the reciprocal axes of the conventional cell, and run from Γ up to the wave that doubles the primitive cell. A point with * is interpolated, which is least sure for the lowest branches, and can make a real mode imaginary. At ζ = 0 the longitudinal modes have their shift for that direction.", "The remaining notes are on the crystal's structure and ground state.", "The gap in r²SCAN is typically 20 to 30% too narrow, by our tests."], "values": {"has_imaginary_modes": false, "highest_frequency_cm-1": 1393, "optical_frequencies_at_gamma_cm-1": [102, 117, 117, 123, 123, 123, 134, 134, 134, 147, 147, 151, 151, 151, 151, 189, 189, 189, 212, 212, 212, 235, 235, 235, 235, 245, 245, 265, 265, 265, 285, 285, 285, 310, 310, 310, 370, 381, 381, 381, 381, 381, 416, 416, 416, 622, 622, 637, 637, 637, 658, 658, 658, 734, 742, 742, 742, 927, 927, 927, 929, 1312, 1312, 1320, 1320, 1320, 1334, 1334, 1334], "highest_longitudinal_frequency_at_gamma_cm-1": 1393, "frequencies_at_zone_boundary_cm-1": {"X": [76, 76, 77, 77, 110, 110, 125, 125, 129, 129, 134, 134, 144, 144, 149, 149, 155, 155, 187, 187, 199, 199, 209, 209, 226, 226, 232, 232, 249, 249, 254, 254, 279, 279, 301, 301, 314, 314, 343, 343, 380, 380, 382, 382, 402, 402, 446, 446, 629, 629, 629, 629, 652, 652, 660, 660, 738, 738, 746, 746, 927, 927, 929, 929, 1307, 1307, 1312, 1312, 1328, 1328, 1374, 1374], "M": [86, 86, 87, 87, 101, 101, 118, 118, 125, 125, 138, 138, 142, 142, 151, 151, 169, 169, 173, 173, 193, 193, 209, 209, 232, 232, 239, 239, 261, 261, 262, 262, 269, 269, 287, 287, 320, 320, 334, 334, 382, 382, 382, 382, 419, 419, 425, 425, 630, 630, 633, 633, 648, 648, 662, 662, 738, 738, 745, 745, 927, 927, 929, 929, 1296, 1296, 1318, 1318, 1327, 1327, 1380, 1380], "R": [98, 98, 98, 98, 110, 110, 110, 110, 138, 138, 138, 138, 140, 140, 140, 140, 173, 173, 173, 173, 182, 182, 182, 182, 242, 242, 242, 242, 249, 249, 249, 249, 305, 305, 305, 305, 322, 322, 322, 322, 383, 383, 383, 383, 413, 413, 413, 413, 630, 630, 630, 630, 658, 658, 658, 658, 742, 742, 742, 742, 928, 928, 928, 928, 1296, 1296, 1296, 1296, 1365, 1365, 1365, 1365]}, "dispersion_cm-1": {"(ζ, 0, 0)": {"ζ = 0": [0, 0, 0, 102, 117, 117, 123, 123, 123, 134, 134, 135, 147, 147, 151, 151, 151, 173, 189, 189, 191, 212, 212, 213, 235, 235, 235, 241, 245, 245, 265, 265, 265, 285, 285, 286, 310, 310, 310, 370, 381, 381, 381, 381, 414, 416, 416, 466, 622, 622, 637, 637, 646, 658, 658, 658, 734, 742, 742, 750, 927, 927, 927, 929, 1312, 1312, 1320, 1320, 1320, 1334, 1334, 1393], "ζ = 1/4*": [40, 40, 71, 98, 106, 116, 117, 121, 127, 129, 130, 138, 144, 149, 151, 151, 154, 173, 174, 193, 197, 206, 215, 218, 225, 226, 233, 238, 242, 249, 251, 270, 273, 276, 296, 304, 306, 308, 320, 363, 381, 381, 382, 382, 406, 409, 429, 461, 624, 624, 634, 634, 648, 656, 659, 660, 735, 740, 744, 749, 927, 927, 928, 929, 1308, 1312, 1314, 1316, 1324, 1329, 1354, 1388], "ζ = 1/2": [76, 76, 77, 77, 110, 110, 125, 125, 129, 129, 134, 134, 144, 144, 149, 149, 155, 155, 187, 187, 199, 199, 209, 209, 226, 226, 232, 232, 249, 249, 254, 254, 279, 279, 301, 301, 314, 314, 343, 343, 380, 380, 382, 382, 402, 402, 446, 446, 629, 629, 629, 629, 652, 652, 660, 660, 738, 738, 746, 746, 927, 927, 929, 929, 1307, 1307, 1312, 1312, 1328, 1328, 1374, 1374]}, "(ζ, ζ, 0)": {"ζ = 0": [0, 0, 0, 102, 117, 117, 123, 123, 123, 134, 134, 135, 147, 147, 151, 151, 151, 173, 189, 189, 191, 212, 212, 213, 235, 235, 235, 241, 245, 245, 265, 265, 265, 285, 285, 286, 310, 310, 310, 370, 381, 381, 381, 381, 414, 416, 416, 466, 622, 622, 637, 637, 646, 658, 658, 658, 734, 742, 742, 750, 927, 927, 927, 929, 1312, 1312, 1320, 1320, 1320, 1334, 1334, 1393], "ζ = 1/4*": [49, 55, 95, 102, 104, 107, 117, 119, 126, 127, 130, 134, 144, 148, 150, 151, 156, 172, 179, 183, 192, 204, 210, 218, 224, 230, 233, 238, 244, 247, 262, 271, 274, 276, 285, 295, 311, 322, 323, 356, 379, 381, 382, 386, 403, 417, 425, 452, 624, 626, 633, 636, 647, 654, 660, 660, 736, 740, 745, 748, 926, 927, 928, 929, 1302, 1305, 1319, 1320, 1323, 1325, 1363, 1387], "ζ = 1/2": [86, 86, 87, 87, 101, 101, 118, 118, 125, 125, 138, 138, 142, 142, 151, 151, 169, 169, 173, 173, 193, 193, 209, 209, 232, 232, 239, 239, 261, 261, 262, 262, 269, 269, 287, 287, 320, 320, 334, 334, 382, 382, 382, 382, 419, 419, 425, 425, 630, 630, 633, 633, 648, 648, 662, 662, 738, 738, 745, 745, 927, 927, 929, 929, 1296, 1296, 1318, 1318, 1327, 1327, 1380, 1380]}, "(ζ, ζ, ζ)": {"ζ = 0": [0, 0, 0, 102, 117, 117, 123, 123, 123, 134, 134, 135, 147, 147, 151, 151, 151, 173, 189, 189, 191, 212, 212, 213, 235, 235, 235, 241, 245, 245, 265, 265, 265, 285, 285, 286, 310, 310, 310, 370, 381, 381, 381, 381, 414, 416, 416, 466, 622, 622, 637, 637, 646, 658, 658, 658, 734, 742, 742, 750, 927, 927, 927, 929, 1312, 1312, 1320, 1320, 1320, 1334, 1334, 1393], "ζ = 1/4*": [61, 66, 98, 103, 104, 113, 114, 120, 121, 129, 130, 132, 143, 148, 150, 151, 154, 174, 178, 182, 183, 197, 207, 216, 229, 233, 234, 236, 244, 249, 261, 272, 279, 281, 282, 293, 312, 324, 328, 350, 379, 380, 384, 387, 404, 419, 420, 443, 625, 628, 633, 635, 649, 653, 661, 661, 737, 740, 744, 747, 926, 928, 928, 930, 1298, 1305, 1308, 1311, 1334, 1336, 1366, 1385], "ζ = 1/2": [98, 98, 98, 98, 110, 110, 110, 110, 138, 138, 138, 138, 140, 140, 140, 140, 173, 173, 173, 173, 182, 182, 182, 182, 242, 242, 242, 242, 249, 249, 249, 249, 305, 305, 305, 305, 322, 322, 322, 322, 383, 383, 383, 383, 413, 413, 413, 413, 630, 630, 630, 630, 658, 658, 658, 658, 742, 742, 742, 742, 928, 928, 928, 928, 1296, 1296, 1296, 1296, 1365, 1365, 1365, 1365]}}, "density_of_states": {"bin_width_cm-1": 100, "percent_of_modes": [5, 25, 19, 11, 6, 0, 11, 6, 0, 6, 0, 0, 1, 10]}, "mean_frequency_cm-1": 465, "mean_frequency_by_element_cm-1": {"K": 134, "Mg": 318, "B": 921, "O": 472}, "debye_temperature_of_the_mean_frequency_K": 892, "widest_gap_cm-1": 364, "branch_groups": [{"branches": 40, "range_cm-1": [0, 370], "kinetic_energy_percent": {"O": 49, "K": 30, "Mg": 15}}, {"branches": 4, "range_cm-1": [379, 387], "kinetic_energy_percent": {"Mg": 70, "O": 26}}, {"branches": 4, "range_cm-1": [402, 466], "kinetic_energy_percent": {"Mg": 75, "O": 18}}, {"branches": 4, "range_cm-1": [622, 637], "kinetic_energy_percent": {"O": 93}}, {"branches": 4, "range_cm-1": [646, 662], "kinetic_energy_percent": {"O": 96}}, {"branches": 4, "range_cm-1": [734, 750], "kinetic_energy_percent": {"B": 77, "O": 22}}, {"branches": 4, "range_cm-1": [926, 930], "kinetic_energy_percent": {"O": 100}}, {"branches": 8, "range_cm-1": [1294, 1393], "kinetic_energy_percent": {"B": 74, "O": 25}}], "zero_point_energy_meV_per_atom": 86.4, "vibrational_free_energy_meV_per_atom": {"50 K": 86, "100 K": 85, "200 K": 76, "298 K": 60, "600 K": -22, "1000 K": -182}, "vibrational_entropy_J_per_K_mol_atoms": {"50 K": 1.2, "100 K": 4.9, "200 K": 12.5, "298 K": 18.7, "600 K": 32.4, "1000 K": 44.0}, "isochoric_heat_capacity_J_per_K_mol_atoms": {"50 K": 2.9, "100 K": 8.0, "200 K": 14.0, "298 K": 17.2, "600 K": 21.7, "1000 K": 23.5}, "isochoric_specific_heat_at_298_K_J_per_g_K": 0.842, "mean_on_site_force_constant_N_per_m": {"K": 46, "Mg": 167, "B": 665, "O": 314}, "rms_displacement_along_one_axis_at_298_K_Å": {"K": 0.119, "Mg": 0.091, "B": 0.091, "O": 0.104}, "rms_displacement_along_one_axis_at_0_K_Å": {"K": 0.059, "Mg": 0.053, "B": 0.055, "O": 0.062}}, "structure": {"cell": {"a": 6.813}, "sites": [["K", "4a", 0.1152, 0.1152, 0.1152], ["Mg", "4a", 0.3939, 0.3939, 0.3939], ["B", "4a", 0.8444, 0.8444, 0.8444], ["O", "12b", 0.0047, 0.3345, 0.7891]], "relaxed_in": "r²SCAN", "starting_structure": "a measured one from the Crystallography Open Database"}, "ground_state": {"method": "r²SCAN", "program": "dft", "energy_above_hull_meV_per_atom": 1, "magnetic_order": "none"}, "notes_on_the_results": {"notes": ["The zone's boundary is listed only where a wave doubles the cell. The softest mode there has 38% of its kinetic energy on K, 38% on O and 16% on Mg, and moves the atoms mostly across the wavevector."]}, "run_times": {"this_property": ["r²SCAN single point, 13 runs (24 atoms, 32 k-points): 10 to 20 s each on 4 vCPUs (AMD EPYC), summing to 3.6 min.", "r²SCAN single point, 43 runs (48 atoms, 16 k-points): 11 to 17 s each on 16 vCPUs (AMD EPYC), summing to 9.7 min.", "r²SCAN DFPT permittivity and Born charges with their ground state (24 atoms, 32 k-points, further k-points of its own for the field's response): 11 s on 16 vCPUs (AMD EPYC).", "phonopy, phonon spectrum and thermal properties from given force constants (24 atoms): 3 s on 4 vCPUs (AMD EPYC).", "phonopy, phonon density of states from given force constants (24 atoms): 2 s on 4 vCPUs (AMD EPYC).", "phonopy, phonon dispersion from given force constants (24 atoms): 1 s on 4 vCPUs (AMD EPYC).", "Together these used 2.9 vCPU-hours."]}}